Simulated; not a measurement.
{"formula": "YGaTeO6", "space_group": "P-31c", "property": "electronic permittivity and Born charges", "method": {"name": "HSE06 perturbation theory, with the ions held, on the structure from r²SCAN", "program": "dft", "known_error": "In our tests of HSE06 on 19 crystals without moments, the electronic permittivity was typically 2% from the measured one, and at worst 35% too low."}, "notes": ["The indices and the reflectance, at normal incidence, hold well below the gap and above the vibrations, and the polarisability is by Clausius and Mossotti's relation. A single permittivity is a mean over directions, and the single index and the reflectance follow from the mean electronic permittivity. The principal indices are listed lowest first, and the birefringence is their spread.", "Tensors have x along a and y in the plane of a and b, and a Born tensor is that of the atom at its site's listed position, with a row for each direction of the field.", "The structure's stability wasn't tested in HSE06.", "The values leave out spin–orbit coupling.", "The remaining notes are on the crystal's structure and ground state.", "The gap in r²SCAN is typically 20 to 30% too narrow, by our tests."], "values": {"electronic_permittivity": 3.49, "refractive_index": 1.87, "principal_refractive_indices": [1.816, 1.895, 1.895], "birefringence": 0.078, "reflectance_below_the_gap": 0.092, "electronic_polarisability_Å3_per_formula_unit": 11.9, "electronic_permittivity_tensor": [[3.59, 0, 0], [0, 3.59, 0], [0, 0, 3.3]], "born_charges_e": [{"site": "Y", "mean": 4.17, "tensor": [[3.92, -0.29, 0], [0.29, 3.92, 0], [0, 0, 4.68]]}, {"site": "Ga", "mean": 3.15, "tensor": [[3.58, 0, 0], [0, 3.58, 0], [0, 0, 2.3]]}, {"site": "Te", "mean": 5.02, "tensor": [[5.37, 0, 0], [0, 5.37, 0], [0, 0, 4.32]]}, {"site": "O", "mean": -2.06, "tensor": [[-2.06, -0.16, 0.19], [-0.16, -2.22, -0.64], [0.24, -0.7, -1.88]]}]}, "structure": {"cell": {"a": 5.101, "c": 9.781}, "sites": [["Y", "2b", 0, 0, 0], ["Ga", "2c", "1/3", "2/3", 0.25], ["Te", "2d", "2/3", "1/3", 0.25], ["O", "12i", 0.0085, 0.3665, 0.6402]], "relaxed_in": "r²SCAN", "starting_structure": "a calculated one from the Alexandria database"}, "ground_state": {"method": "r²SCAN", "program": "dft", "energy_above_hull_meV_per_atom": 0, "magnetic_order": "none"}, "run_times": {"this_property": ["HSE06 single point (18 atoms, 12 k-points): 10 s on 16 vCPUs (AMD EPYC).", "HSE06 DFPT permittivity and Born charges with their ground state (18 atoms, 12 k-points, further k-points of its own for the field's response): 34 s on 16 vCPUs (AMD EPYC).", "Together these used 12 vCPU-minutes."]}}